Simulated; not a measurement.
{"formula": "CuPdSbS3", "space_group": "P2_12_12_1", "property": "point defect", "of": {"defect": "Mg on Cu's site"}, "method": {"name": "DD-RSH-CAM supercell at one k-point, with the atoms held where r²SCAN left them after a search in PBEsol, and corrected for its size", "program": "VASP 6.6.1, with our DFT code for the band gap and the permittivities, and pydefect 0.10.1 for the correction", "known_error": "Seventeen donors' levels were 0.19 eV from measured ones on average, but the six deeper than 0.1 eV were 0.4 off and the worst 1.7."}, "notes": ["Charges from +1 to −1 were calculated, in a supercell of 96 atoms whose images lie 12.6 Å apart. There, at one mean-value k-point, away from Γ, VASP relaxed ten defect structures with PBEsol, and then, with r²SCAN, the best at each charge that the defect held. A relaxation stops, often at its first step in the second functional, once it is predicted to gain under 4 meV more in the first or 8 meV in the second, and that gain is counted. One that runs out of steps may have up to 50 meV left. The size correction (after Kumagai and Oba) uses a static permittivity of 20 to 29 by axis.", "Only the nearest neighbours are listed, so longer bonds may be left out.", "A shallow level's depth isn't the hybrid's own, since the model takes its mass and permittivity from the study in r²SCAN.", "The remaining notes are on the crystal's structure and ground state.", "r²SCAN puts Cu's and Ag's filled d levels too high, so such a compound's gap is typically 0.6 to 1.1 eV too narrow, and can close."], "caution": "Some of these results are doubtful; see the notes after them.", "structure": {"cell": {"a": 5.013, "b": 7.557, "c": 12.714}, "sites": [["Cu", "4a", 0.0266, 0.1184, 0.4361], ["Pd", "4a", 0.0059, 0.6303, 0.7508], ["Sb", "4a", 0.0417, 0.1241, 0.1278], ["S", "4a", 0.2203, 0.1284, 0.9134], ["S", "4a", 0.2284, 0.6295, 0.9161], ["S", "4a", 0.2491, 0.379, 0.7054]], "relaxed_in": "r²SCAN", "starting_structure": "a calculated one from the Open Quantum Materials Database"}, "values": {"host_band_gap_eV": 1.42, "stable_charges": [1, 0], "further_charges_may_be_stable": true, "transition_levels": [{"charges": "+1/0", "above_valence_band_eV": 1.41, "below_conduction_band_eV": 0.02, "kind": "shallow donor"}]}, "ground_state": {"method": "r²SCAN", "program": "our DFT code", "energy_above_hull_meV_per_atom": 0, "magnetic_order": "none"}, "notes_on_the_results": {"notes": ["VASP then ran DD-RSH-CAM on two of the defect's structures and on the perfect cell, with the atoms held. Those are the states that were stable in r²SCAN or might become so, and the hybrid hasn't tested any other charge. The valence-band top is the perfect cell's highest level, moved by r²SCAN's step from its k-point to the true top, and the gap of 1.4 eV is DD-RSH-CAM's by our DFT code. These values leave out spin–orbit coupling, which narrows the ground state's gap by 0.03 eV. DD-RSH-CAM's share of exact exchange falls from 100% at short range to 6% at long range, which is the inverse of the crystal's electronic permittivity, and is half way between at 0.4 Å. Where a band edge is made of d levels whose shell isn't full, DD-RSH-CAM's gap can be far too wide: by 1 to 3 eV in the monoxides from MnO to NiO (Liu et al., 2020, J. Phys.: Condens. Matter 32, 015502). In our tests it is 0.7 eV too wide in TiO₂, whose shell is empty, and in LiCoO₂, whose cobalt has no moment, it is 6.5 eV where HSE06 gives 4.2. In our tests DD-RSH-CAM gives Cu₂O its measured gap, but makes those of CuCl, CuBr and CuI 0.5 to 0.8 eV too wide.", "As the Fermi level rises through the gap, the defect's charge goes from +1 to 0. (+1/0) is shallow: no deeper state of its electron was found, and a hydrogen-like model with a calculated band mass of 0.63 free-electron masses binds it by roughly 0.016 eV. No negative state was found to be stable in the gap.", "Counting from the valence-band top, the study from r²SCAN's energies, in HSE06's gap of 1.3 eV, has (+1/0) shallow, about 0.016 eV from the conduction-band bottom by a hydrogen-like model.", "At a charge of +1, it has 4 S at 2.41 Å, where Cu had 4 S at 2.28 Å.", "This method can miss carriers that trap themselves on low-spin Co in its oxides, so it may miss one on Pd here, and a shallow level may in truth be deep. At a charge of −1 the extra electrons spread widely from each of the search's usual starting structures that settled in PBEsol, whose conduction band lies too low. So four distorted starting structures were relaxed again at a k-point where that band lies 0.14 eV higher. None gave a settled structure with those electrons localised in the gap. A DX centre isn't ruled out."]}, "run_times": {"this_property": ["Our DFT code, r²SCAN DFPT permittivity and Born charges with their ground state (24 atoms, 96 k-points, further k-points of its own for the field's response): 10 s on one H100 GPU.", "Our DFT code, RPA@r²SCAN dielectric matrix at one q-point with its ground state (24 atoms, 2 k-points, 2,009 empty bands, 150 eV screening cutoff): 3.5 min on 16 vCPUs (Intel Xeon).", "Our DFT code, DD-RSH-CAM single point (24 atoms, 54 k-points): 5.0 min on 32 vCPUs (Intel Xeon).", "Our DFT code, DD-RSH-CAM's screened stand-in single point with band energies (24 atoms, 54 k-points, bands at 3 k-points): 5.9 min on 32 vCPUs (Intel Xeon).", "Our DFT code, r²SCAN single point (24 atoms, 24 k-points): 25 s on 4 vCPUs (Intel Xeon 6975P-C).", "Our DFT code, HSE06 single point with band energies (24 atoms, 54 k-points, bands at 3 k-points): 5.2 min on 32 vCPUs (Intel Xeon).", "Our DFT code, r²SCAN single point with band energies (24 atoms, 48 k-points, bands at 4 k-points): 47 s on 4 vCPUs (Intel Xeon).", "Our DFT code, r²SCAN DFPT Γ-point phonons, permittivity and Born charges with their ground state (24 atoms, 96 k-points, further k-points of its own for the field's response): 9.1 min on 16 vCPUs (Intel Xeon).", "pydefect, finite-size charge corrections, 10 runs: 2 to 4 s each on 4 vCPUs (AMD EPYC), summing to 23 s.", "Its runs, timed or not, include those on the perfect crystal, and the semilocal search for the defect's structures."]}}